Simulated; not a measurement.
{"series": "Wet etching by NH₂OH, by its O, with 3 further water molecules: Si–OSiH₃, with OH or OSiH₃ on the centre", "what_changes": "the number of OSiH₃ groups on the centre", "about": "These values are gathered from the members' own records, and the series may have further members that aren't given here. A pair of members is compared in the methods that have both. The methods disagree on it if two put it in opposite orders, each by more than any stated margin, and it's otherwise too close to tell if one is within that margin. Signs are counted likewise. A percentage is null where the mean size is within the margin. Agreement between methods doesn't show that they're right.", "quantities": [{"quantity": "the free-energy barrier at 25 °C, in kJ/mol, as the largest rise from the separate reactants, their complex or an intermediate", "methods_and_checks": ["Each cluster is a free molecule, whose name gives the bond that breaks after a dash, or as atoms 1 and 2 of its SMILES, and one step's rate isn't a film's etch rate. The functionals' values are def2-TZVPD single points by PySCF 2.15.1, in SMD water unless another continuum is named, on B3LYP-D4's structures, which a learned potential proposed, and with B3LYP-D4's vibrations. Any CCSD(T) is Psi4 1.11's DLPNO, with MP2's correction to the basis limit and ωB97M-V's solvation. The separate reactants are the cluster alone, and the etchant with its waters, each at 1 mol/L but for water, which is pure. Every method's barrier is along the path whose top is the lowest found by ωB97M-V, though it may start from a minimum beside that path, and every method's highest free energy is on that same path, which needn't be the lowest by the other methods. These calculations missed their check against measurements. ωB97M-V's barriers are 13 kJ/mol (17%) off on average for molecules in water, and order 49 of 53 clearly different pairs rightly, but its differences are about as far off as the measured ones are large. Against films' etch rates it's 27 kJ/mol (30%) off for Si, Ge and their compounds, and 44 (54%) too low for metals' oxides. It orders only 24 of 35 clear pairs of films rightly, and wrongly makes nitride faster than silica in dilute HF, and Ge slower than Si in H₂O₂."], "members": [{"member": "Si(OH)₃–OSiH₃", "note": "Associative.", "ωB97M-V": 86.7, "PBE0-D3(BJ)": 86.4, "r²SCAN-D4": 79.9, "LC-ωPBE-D3(BJ)": 88.5, "ωB97M-V in C-PCM": 88.2}, {"member": "Si(OSiH₃)(OH)₂–OSiH₃", "note": "Associative.", "ωB97M-V": 92.6, "PBE0-D3(BJ)": 88.1, "r²SCAN-D4": 81.6, "LC-ωPBE-D3(BJ)": 90.4, "ωB97M-V in C-PCM": 97.7}, {"member": "Si(OSiH₃)₂(OH)–OSiH₃", "note": "Associative.", "ωB97M-V": 88.7, "PBE0-D3(BJ)": 90.4, "r²SCAN-D4": 82.9, "LC-ωPBE-D3(BJ)": 90.2, "ωB97M-V in C-PCM": 93.7}], "agreement": {"margin": 4.0, "all methods": {"on_each_member's_sign": {"agree": 3, "disagree": 0}, "on_each_pair's_order": {"agree": 0, "disagree": 0, "too_close_to_tell": 3}}, "PBE0-D3(BJ) against ωB97M-V": {"on_each_member's_sign": {"agree": 3, "disagree": 0}, "on_each_pair's_order": {"agree": 0, "disagree": 0, "too_close_to_tell": 3}, "mean_difference": -1.03, "mean_absolute_difference_as_percent_of_the_mean_size": 2.4, "mean_absolute_difference_in_changes_between_members_as_percent_of_their_mean_size": null}, "r²SCAN-D4 against ωB97M-V": {"on_each_member's_sign": {"agree": 3, "disagree": 0}, "on_each_pair's_order": {"agree": 0, "disagree": 0, "too_close_to_tell": 3}, "mean_difference": -7.87, "mean_absolute_difference_as_percent_of_the_mean_size": 8.8, "mean_absolute_difference_in_changes_between_members_as_percent_of_their_mean_size": null}, "LC-ωPBE-D3(BJ) against ωB97M-V": {"on_each_member's_sign": {"agree": 3, "disagree": 0}, "on_each_pair's_order": {"agree": 0, "disagree": 0, "too_close_to_tell": 3}, "mean_difference": 0.367, "mean_absolute_difference_as_percent_of_the_mean_size": 2.1, "mean_absolute_difference_in_changes_between_members_as_percent_of_their_mean_size": null}, "ωB97M-V in C-PCM against ωB97M-V": {"on_each_member's_sign": {"agree": 3, "disagree": 0}, "on_each_pair's_order": {"agree": 1, "disagree": 0, "too_close_to_tell": 2}, "mean_difference": 3.87, "mean_absolute_difference_as_percent_of_the_mean_size": 4.3, "mean_absolute_difference_in_changes_between_members_as_percent_of_their_mean_size": null}}}, {"quantity": "the path's highest free energy above the separate reactants at 25 °C, in kJ/mol", "methods_and_checks": ["Each cluster is a free molecule, whose name gives the bond that breaks after a dash, or as atoms 1 and 2 of its SMILES, and one step's rate isn't a film's etch rate. The functionals' values are def2-TZVPD single points by PySCF 2.15.1, in SMD water unless another continuum is named, on B3LYP-D4's structures, which a learned potential proposed, and with B3LYP-D4's vibrations. Any CCSD(T) is Psi4 1.11's DLPNO, with MP2's correction to the basis limit and ωB97M-V's solvation. The separate reactants are the cluster alone, and the etchant with its waters, each at 1 mol/L but for water, which is pure. Every method's barrier is along the path whose top is the lowest found by ωB97M-V, though it may start from a minimum beside that path, and every method's highest free energy is on that same path, which needn't be the lowest by the other methods. These calculations missed their check against measurements. ωB97M-V's barriers are 13 kJ/mol (17%) off on average for molecules in water, and order 49 of 53 clearly different pairs rightly, but its differences are about as far off as the measured ones are large. Against films' etch rates it's 27 kJ/mol (30%) off for Si, Ge and their compounds, and 44 (54%) too low for metals' oxides. It orders only 24 of 35 clear pairs of films rightly, and wrongly makes nitride faster than silica in dilute HF, and Ge slower than Si in H₂O₂."], "members": [{"member": "Si(OH)₃–OSiH₃", "ωB97M-V": 86.7, "PBE0-D3(BJ)": 86.4, "r²SCAN-D4": 79.9, "LC-ωPBE-D3(BJ)": 88.5, "ωB97M-V in C-PCM": 88.2}, {"member": "Si(OSiH₃)(OH)₂–OSiH₃", "ωB97M-V": 92.6, "PBE0-D3(BJ)": 88.1, "r²SCAN-D4": 81.6, "LC-ωPBE-D3(BJ)": 90.4, "ωB97M-V in C-PCM": 97.7}, {"member": "Si(OSiH₃)₂(OH)–OSiH₃", "ωB97M-V": 88.7, "PBE0-D3(BJ)": 90.4, "r²SCAN-D4": 82.9, "LC-ωPBE-D3(BJ)": 90.2, "ωB97M-V in C-PCM": 93.7}], "agreement": {"margin": 4.0, "all methods": {"on_each_member's_sign": {"agree": 3, "disagree": 0}, "on_each_pair's_order": {"agree": 0, "disagree": 0, "too_close_to_tell": 3}}, "PBE0-D3(BJ) against ωB97M-V": {"on_each_member's_sign": {"agree": 3, "disagree": 0}, "on_each_pair's_order": {"agree": 0, "disagree": 0, "too_close_to_tell": 3}, "mean_difference": -1.03, "mean_absolute_difference_as_percent_of_the_mean_size": 2.4, "mean_absolute_difference_in_changes_between_members_as_percent_of_their_mean_size": null}, "r²SCAN-D4 against ωB97M-V": {"on_each_member's_sign": {"agree": 3, "disagree": 0}, "on_each_pair's_order": {"agree": 0, "disagree": 0, "too_close_to_tell": 3}, "mean_difference": -7.87, "mean_absolute_difference_as_percent_of_the_mean_size": 8.8, "mean_absolute_difference_in_changes_between_members_as_percent_of_their_mean_size": null}, "LC-ωPBE-D3(BJ) against ωB97M-V": {"on_each_member's_sign": {"agree": 3, "disagree": 0}, "on_each_pair's_order": {"agree": 0, "disagree": 0, "too_close_to_tell": 3}, "mean_difference": 0.367, "mean_absolute_difference_as_percent_of_the_mean_size": 2.1, "mean_absolute_difference_in_changes_between_members_as_percent_of_their_mean_size": null}, "ωB97M-V in C-PCM against ωB97M-V": {"on_each_member's_sign": {"agree": 3, "disagree": 0}, "on_each_pair's_order": {"agree": 1, "disagree": 0, "too_close_to_tell": 2}, "mean_difference": 3.87, "mean_absolute_difference_as_percent_of_the_mean_size": 4.3, "mean_absolute_difference_in_changes_between_members_as_percent_of_their_mean_size": null}}}, {"quantity": "the free energy of the whole reaction with the neutral reagent, between separate molecules with no explicit water at 25 °C, in kJ/mol", "methods_and_checks": ["Each cluster is a free molecule, whose name gives the bond that breaks after a dash, or as atoms 1 and 2 of its SMILES, and one step's rate isn't a film's etch rate. The functionals' values are def2-TZVPD single points by PySCF 2.15.1, in SMD water unless another continuum is named, on B3LYP-D4's structures, which a learned potential proposed, and with B3LYP-D4's vibrations. Any CCSD(T) is Psi4 1.11's DLPNO, with MP2's correction to the basis limit and ωB97M-V's solvation. The separate reactants are the cluster alone, and the etchant with its waters, each at 1 mol/L but for water, which is pure.", "Against eight measured equilibria, ωB97M-V's net reactions are 28 kJ/mol (109%) too favourable for the four in which HF replaces a borate's OH, and 6 (47%) off on average for the rest."], "members": [{"member": "Si(OH)₃–OSiH₃", "ωB97M-V": 18.7, "PBE0-D3(BJ)": 20.6, "r²SCAN-D4": 17.8, "LC-ωPBE-D3(BJ)": 22.3, "CCSD(T)": 19.9, "ωB97M-V in C-PCM": 22.3}, {"member": "Si(OSiH₃)(OH)₂–OSiH₃", "ωB97M-V": 19.2, "PBE0-D3(BJ)": 21.9, "r²SCAN-D4": 18.2, "LC-ωPBE-D3(BJ)": 23.4, "CCSD(T)": 20.8, "ωB97M-V in C-PCM": 23.0}, {"member": "Si(OSiH₃)₂(OH)–OSiH₃", "ωB97M-V": 15.9, "PBE0-D3(BJ)": 19.5, "r²SCAN-D4": 15.3, "LC-ωPBE-D3(BJ)": 20.9, "CCSD(T)": 17.6, "ωB97M-V in C-PCM": 19.9}], "agreement": {"margin": 4.0, "all methods": {"on_each_member's_sign": {"agree": 3, "disagree": 0}, "on_each_pair's_order": {"agree": 0, "disagree": 0, "too_close_to_tell": 3}}, "PBE0-D3(BJ) against ωB97M-V": {"on_each_member's_sign": {"agree": 3, "disagree": 0}, "on_each_pair's_order": {"agree": 0, "disagree": 0, "too_close_to_tell": 3}, "mean_difference": 2.73, "mean_absolute_difference_as_percent_of_the_mean_size": 15.2, "mean_absolute_difference_in_changes_between_members_as_percent_of_their_mean_size": null}, "r²SCAN-D4 against ωB97M-V": {"on_each_member's_sign": {"agree": 3, "disagree": 0}, "on_each_pair's_order": {"agree": 0, "disagree": 0, "too_close_to_tell": 3}, "mean_difference": -0.833, "mean_absolute_difference_as_percent_of_the_mean_size": 4.6, "mean_absolute_difference_in_changes_between_members_as_percent_of_their_mean_size": null}, "LC-ωPBE-D3(BJ) against ωB97M-V": {"on_each_member's_sign": {"agree": 3, "disagree": 0}, "on_each_pair's_order": {"agree": 0, "disagree": 0, "too_close_to_tell": 3}, "mean_difference": 4.27, "mean_absolute_difference_as_percent_of_the_mean_size": 23.8, "mean_absolute_difference_in_changes_between_members_as_percent_of_their_mean_size": null}, "CCSD(T) against ωB97M-V": {"on_each_member's_sign": {"agree": 3, "disagree": 0}, "on_each_pair's_order": {"agree": 0, "disagree": 0, "too_close_to_tell": 3}, "mean_difference": 1.5, "mean_absolute_difference_as_percent_of_the_mean_size": 8.4, "mean_absolute_difference_in_changes_between_members_as_percent_of_their_mean_size": null}, "ωB97M-V in C-PCM against ωB97M-V": {"on_each_member's_sign": {"agree": 3, "disagree": 0}, "on_each_pair's_order": {"agree": 0, "disagree": 0, "too_close_to_tell": 3}, "mean_difference": 3.8, "mean_absolute_difference_as_percent_of_the_mean_size": 21.2, "mean_absolute_difference_in_changes_between_members_as_percent_of_their_mean_size": null}}}]}